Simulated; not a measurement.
{"formula": "InUCl4", "space_group": "C2/c", "property": "orbital make-up of the electronic states", "method": {"name": "r²SCAN+U (U = 1 eV on uranium), with Löwdin's projections of the states", "program": "dft", "known_error": "We haven't tested it with a U on an f shell, and without a U another choice of orbitals often changes a share by 10 to 60% of itself, and typically moves a centre by 0.1 eV, or by 0.3 for an early metal's d and 0.7 for a metal's p."}, "notes": ["The DFT code projects the states on free atoms' orbitals, made orthogonal by Löwdin's method, and our own script averages over energy, so counts and shares are approximate.", "A shell's centre is the mean energy of the middle 80% of its filled states, over all its element's atoms, and its marks are the means around their 10% and 90% points. Its count includes its share of the bonds, so a formally empty shell has one too.", "Energies are from the valence-band top, and states are counted down to −12 eV, or −17 for In 5s, In 5p, U 6d and Cl 3p. A shell may have gaps between its marks, so its centre is a mean and needn't be a level. Weight in a distant band can pull a mark far out, and the centre too.", "The U lowers the filled states of the shell that it acts on and raises the empty ones, so these figures depend on its size.", "In reality the 5f states of U are much changed by spin–orbit coupling and by correlation, which are left out, so their figures are only a rough guide.", "The shares of the highest filled and the lowest empty state are means over any states that are degenerate with them. Those within 0.3 eV can differ, since a flatter band nearby can outweigh that state.", "The rest of the states lies in shells that aren't named, such as most elements' outer s, or in no orbital, as between the atoms. Most metals' empty p shells aren't projected on, so their neighbours' counts and shares take in part of that weight.", "The d shell of U is wide enough to take in part of the neighbours' states, so its weight in the filled states can be too high.", "These states are calculated without spin–orbit coupling, which would split In 5p.", "The remaining notes are on the crystal's structure and ground state.", "The ground state's moments on uranium are the spins alone, without the orbital moments that spin–orbit coupling brings. The real moments on uranium, and their order, may be quite different, or they may vanish.", "In our tests on UO₂, CeO₂ and CeF₃, the gap in r²SCAN+U was about 1 to 3 eV too narrow (against the measured gaps in Chen and Kaltsoyannis, J. Phys. Chem. C 126, 11426, 2022; Lukens et al., Chemical Science, 2023; and Itoh et al., Journal of Luminescence, 2009).", "With spin–orbit coupling a gap in r²SCAN+U is usually too narrow, so it needn't be nearer the real one than the gap without.", "r²SCAN+U can choose the wrong magnetic order, or give one to a crystal that really has none."], "caution": "The crystal's structure or ground state is in some doubt; see the notes after the results.", "structure": {"cell": {"a": 16.663, "b": 6.803, "c": 7.361, "beta": 107.56}, "sites": [["In", "4e", 0, 0.238, 0.25], ["U", "4c", 0.25, 0.25, 0], ["Cl", "8f", 0.0961, 0.0888, 0.9697], ["Cl", "8f", 0.1884, 0.416, 0.6369]], "relaxed_in": "r²SCAN+U (U = 1 eV on uranium)", "starting_structure": "a calculated one from the Alexandria database"}, "values": {"filled_shells": {"In 5s": {"electrons_per_atom": 1.9, "centre_eV": -3.28, "lower_mark_eV": -5.8, "upper_mark_eV": -1.7}, "In 5p": {"electrons_per_atom": 0.7, "centre_eV": null, "lower_mark_eV": null, "upper_mark_eV": -1.9}, "U 6d": {"electrons_per_atom": 1.6, "centre_eV": null, "lower_mark_eV": null, "upper_mark_eV": -3.8}, "U 5f": {"electrons_per_atom": 3.2, "centre_eV": -0.2, "lower_mark_eV": -2.2, "upper_mark_eV": -0.1}, "Cl 3p": {"electrons_per_atom": 5.4, "centre_eV": -4.13, "lower_mark_eV": -5.3, "upper_mark_eV": -3.2}}, "shares_within_0.3_eV_of_the_valence_band_top_percent": {"U 5f": 96, "Cl 3p": 3}, "shares_within_0.3_eV_of_the_conduction_band_bottom_percent": {"U 5f": 51, "U 6d": 32, "In 5p": 9, "Cl 3p": 3, "the rest": 5}, "shares_of_the_highest_filled_state_percent": {"U 5f": 91, "Cl 3p": 7, "In 5s": 1}, "shares_of_the_lowest_empty_state_percent": {"U 6d": 76, "In 5p": 16, "Cl 3p": 3, "the rest": 4}, "other_spins_edge_below_the_valence_band_top_eV": 1.58, "other_spins_edge_above_the_conduction_band_bottom_eV": 0.21, "top_and_bottom_have_opposite_spins": false}, "ground_state": {"method": "r²SCAN+U", "program": "dft", "energy_above_hull_meV_per_atom": 55, "magnetic_order": "ferromagnetic", "kind_of_order_is_decided_in_this_method": false}, "notes_on_the_results": {"notes": ["Part of In 5p lies far down, among the s bands, which pull its lower mark down to −16.0 eV, and can pull its centre too, which comes out at −5.63 eV, so neither is given as a value.", "Part of U 6d lies far down, among the s bands, which pull its lower mark down to −16.3 eV, and can pull its centre too, which comes out at −6.58 eV, so neither is given as a value.", "The remaining notes are on the crystal's structure and ground state.", "The magnetic order is undecided, since the lowest states are too close to rank with confidence.", "The gap depends on the order: in r²SCAN+U and on the same k-points, another state, with opposed spins and no net moment, has a gap that is 0.07 eV wider.", "The electrons with a U may settle in several states, and this is the lowest that a search found in this cell."]}, "run_times": {"this_property": ["r²SCAN+U single point with density of states (12 atoms, 4×4×4 k-mesh, 648-point k-mesh for the density of states, spin-polarised): 72 s on 16 vCPUs (Intel Xeon)."]}}